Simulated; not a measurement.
{"formula": "MnB", "space_group": "Pnma", "property": "magnetic ground state among collinear orders", "method": {"name": "r²SCAN", "program": "dft", "known_error": "On metals of V to Ni other than oxides and halides in our tests, it told rightly whether a magnet has a net moment or is an antiferromagnet in 82 of 96, made strong magnets' net moments 14% too large on average, and gave moments to 13 of 22 that have no magnetic order."}, "notes": ["The moments are spins alone, and a site's is that within a sphere whose radius is about 0.4 of its atom's shortest bond.", "Moments that are too large can reverse the polarisation's sign, as they do in iron.", "In our tests r²SCAN made most magnetic metals' net moments too large, a few by over half. A weak moment can be several times too large, and even a large one may not be real."], "caution": "Some of these results are doubtful; see the notes after them.", "values": {"magnetic_order": "ferromagnetic", "kind_of_order_is_decided_in_this_method": true, "net_moment_μB_per_formula_unit": 2.08, "magnetisation_T": 1.46, "site_moments_μB": {"Mn": 2.15, "B": -0.11}, "spin_polarisation_at_fermi_level_percent": -28, "list_of_orders": [{"order": "parallel spins", "energy_meV_per_magnetic_atom": 0}, {"order": "spins opposed in none of the Mn–Mn pairs at 2.62 Å, half at 2.66 Å and half at 2.94 Å", "energy_meV_per_magnetic_atom": 132}, {"order": "spins opposed in half of the Mn–Mn pairs at 2.62 Å, half at 2.66 Å and none at 2.94 Å", "energy_meV_per_magnetic_atom": 146}, {"order": "spins opposed in half of the Mn–Mn pairs at 2.62 Å, half at 2.66 Å and half at 2.94 Å", "energy_meV_per_magnetic_atom": 212}, {"order": "spins opposed in all of the Mn–Mn pairs at 2.62 Å, none at 2.66 Å and all at 2.94 Å", "energy_meV_per_magnetic_atom": 215}]}, "measured": ["The measured magnetic order is ferromagnetic, at 5 K, by magnetometry, on a polycrystal (Ma et al., Scientific Reports, 2017).", "The measured net moment is 1.84 μB per formula unit, at 10 K, by vibrating-sample magnetometry, on a single crystal (Kalyon et al., APL Materials, 2023).", "A real order can be non-collinear, or repeat over a longer distance than any of the few arrangements that are calculated.", "A measured moment includes the orbital part, which a calculation without spin–orbit coupling leaves out.", "Measured: net moment 0.92 μB/atom (at 10 K, by vibrating-sample magnetometry, on a single crystal).", "Measured: saturation moment per atom 0.96 μB (0 K).", "Measured: saturation moment per atom 0.96 μB.", "Measured: saturation moment per atom 0.9153 μB (polycrystal, 96.2% dense, 5 K, SQUID magnetometry).", "Measured: saturation moment per atom 0.93 μB (VSM).", "Measured: saturation moment per atom 0.96 μB (extrapolated to 0 K)."], "structure": {"cell": {"a": 5.485, "b": 2.956, "c": 4.106}, "sites": [["Mn", "4c", 0.1749, 0.25, 0.1223], ["B", "4c", 0.0339, 0.25, 0.6162]], "relaxed_in": "r²SCAN", "starting_structure": "a measured one from the Crystallography Open Database"}, "ground_state": {"method": "r²SCAN", "program": "dft", "energy_above_hull_meV_per_atom": 0}, "notes_on_the_results": {"notes": ["By their coarse meshes of k-points, the list's energies can be several meV off.", "The polarisation is averaged over about 0.1 eV, and is negative since it favours the minority spin.", "This is the lowest state found from 18 collinear starts. The list's distances and energies, per Mn, are from rougher runs with fewer k-points, on the structure relaxed from parallel spins. With the two compared states relaxed and with the full k-points, the best other state lies 114 meV per Mn higher. The list leaves out further states, from +242 up."]}}